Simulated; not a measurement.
{"formula": "Pb5GeBr12", "space_group": "C2/m", "property": "relaxed structure and formation energy", "method": {"name": "r²SCAN+rVV10", "program": "dft", "known_error": "On layered crystals in our tests, it missed measured formation enthalpies by 0.08 eV per atom and volumes by 1.9% on average. Its competing phases and elements may have used any of our builds. Put on one zero, their energies agreed within 0.13 meV per atom in nine of ten, but about one magnetic run in fifty ended in another state."}, "notes": ["A learned potential took the relaxation's first steps, and DFT finished it. No distortion of lower symmetry was looked for, except any that an order of spins or orbitals brings, so the crystal may be unstable against one.", "The values with spin–orbit coupling rest on a further run, with no atom moved. All the others leave it out. In our tests on four compounds of Pb, formation energies lay 0.12 eV per atom below measured enthalpies on average without the coupling, and 0.03 below with it.", "The hull is built from a list of measured and predicted phases of these elements, in the same method. Most of those were relaxed by a learned potential and then loosely by DFT, which in a few left the potential's cell as it was.", "Without spin–orbit coupling, which lowers free atoms of Tl, Pb, Bi and Po, the cohesive energy is too high.", "A label such as Pb1 counts that element's sites, in the structure's order.", "The formation energy is relative to fcc Pb, diamond Ge and solid Br₂.", "Our list of phases has no other structure of this formula, so none was compared.", "Without spin–orbit coupling, the gap in r²SCAN+rVV10 of a halide of Tl or Pb is typically about 10% too narrow.", "With spin–orbit coupling a gap in r²SCAN+rVV10 is usually too narrow, so it needn't be nearer the real one than the gap without."], "caution": "Some of these results are doubtful; see the notes after them.", "structure": {"cell": {"a": 7.506, "b": 12.998, "c": 12.816, "beta": 101.27}, "sites": [["Pb", "2a", 0, 0, 0], ["Pb", "4g", 0, 0.3326, 0], ["Pb", "4h", 0, 0.1667, 0.5], ["Ge", "2d", 0, 0.5, 0.5], ["Br", "4i", 0.2311, 0, 0.6279], ["Br", "4i", 0.3791, 0, 0.1339], ["Br", "8j", 0.1985, 0.3442, 0.628], ["Br", "8j", 0.1214, 0.1661, 0.8625]], "relaxed_in": "r²SCAN+rVV10", "before_relaxation": {"source": "a calculated one from the Alexandria database", "space_group": "C2/m", "cell": {"a": 7.619, "b": 13.256, "c": 14.051, "beta": 90.07}, "sites": [["Pb", "2a", 0, 0, 0], ["Pb", "4g", 0, 0.3334, 0], ["Pb", "4h", 0, 0.1666, 0.5], ["Ge", "2d", 0, 0.5, 0.5], ["Br", "4i", 0.1899, 0, 0.6141], ["Br", "4i", 0.3341, 0, 0.1219], ["Br", "8j", 0.1549, 0.3448, 0.6141], ["Br", "8j", 0.1656, 0.1667, 0.8776]]}}, "values": {"formation_energy_eV_per_atom": -0.932, "energy_above_hull_meV_per_atom": 41, "cohesive_energy_eV_per_atom": 3.01, "band_gap_eV": 2.55, "density_g_per_cm3": 5.6, "volume_Å3_per_atom": 34.06, "magnetic_order": "none", "formation_energy_with_spin_orbit_eV_per_atom": -0.853, "band_gap_with_spin_orbit_eV": 2.15, "dimensions_of_bonding": 2, "is_polar": false, "nearest_neighbours_Å": {"Ge–Br": 2.84, "Pb–Br": 3.02}, "neighbours": {"Pb1, Pb2 and Pb3": "6 Br at 3.02 to 3.05 Å [PbBr₆ octahedron, angles 81 to 95°]", "Ge": "6 Br at 2.84 Å [GeBr₆ octahedron]", "Br1 and Br3": "1 Ge at 2.84 Å and 2 Pb at 3.05 Å", "Br2 and Br4": "3 Pb at 3.02 to 3.04 Å"}, "lowest_mixture_of_other_formulas": [{"formula": "PbBr2", "space_group": "Pnma", "share_of_atoms": 0.833, "formation_energy_eV_per_atom": -1.055, "structure_is_from": "the Materials Project"}, {"formula": "GeBr2", "space_group": "P2_1/c", "share_of_atoms": 0.167, "formation_energy_eV_per_atom": -0.563, "structure_is_from": "the Materials Project"}], "energy_above_that_mixture_meV_per_atom": 41}, "notes_on_the_results": {"notes": ["Through their 6 Br, Pb1 and Pb2 each share edges with 6 Pb. Through its 6 Br, Pb3 shares edges with 3 Pb and 3 Ge. Through its 6 Br, Ge shares edges with 6 Pb.", "The strongest bonds, judged by their lengths, form layers, and the shortest contact between those is Br–Br at 3.79 Å.", "No moments survive from a start with parallel spins.", "Whether the band gap is direct is left open, since the calculated cell is nearly 3 copies of a smaller one, whose bands it folds together."]}, "run_times": {"relaxation_and_ground_state": ["The learned potential PET-MAD, first guess at the structure, which DFT may not use (18 atoms): 12 s on 4 vCPUs (AMD EPYC).", "r²SCAN+rVV10 single point (18 atoms, 18 k-points, spin-polarised): 7 s on 16 vCPUs (Intel Xeon).", "r²SCAN+rVV10 single point (18 atoms, 12 k-points): 11 s on 4 vCPUs (Intel Xeon).", "r²SCAN+rVV10 relaxation, 3 runs (18 atoms): from 5 s (18 k-points, 2 steps) to 23 s (18 k-points, 7 steps) on 16 vCPUs, summing to 40 s.", "r²SCAN+rVV10 single point with band energies (18 atoms, 18 k-points, bands at 52 k-points): 7 s on 16 vCPUs (AMD EPYC).", "r²SCAN+rVV10 single point with band energies (18 atoms, 18 k-points, bands at 5 k-points): 10 s on 4 vCPUs (AMD EPYC).", "r²SCAN+rVV10+SOC single point with band energies, 2 runs (18 atoms, 12 k-points): 12 s (with a search for the band edges over many further k-points) and 22 s (bands at 11 k-points) on 16 vCPUs.", "Together these used 26 vCPU-minutes."]}}